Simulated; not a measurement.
{"formula": "AuPF6", "space_group": "Fm-3m", "property": "relaxed structure and formation energy", "method": {"name": "r²SCAN", "program": "our DFT code", "known_error": "On oxides and halides in our tests, it missed measured formation enthalpies by 0.07 eV per atom and volumes by 1% on average. Its competing phases and elements may have used any of our builds. Put on one zero, their energies agreed within 0.13 meV per atom in nine of ten, but about one magnetic run in fifty ended in another state."}, "notes": ["A learned potential took the relaxation's first steps, and DFT finished it. No distortion of lower symmetry was looked for, except any that an order of spins or orbitals brings, so the crystal may be unstable against one.", "The values with spin–orbit coupling rest on a further run, with no atom moved. All the others leave it out. In our tests on six compounds, our DFT code and VASP differed by 0.01 eV per atom on average in the coupling's effect on the formation energy.", "The hull is built from a list of measured and predicted phases of these elements, in the same method. Most of those were relaxed by a learned potential and then loosely by DFT, which in a few left the potential's cell as it was.", "In our tests the cohesive energies of 22 transition metals missed by 0.4 eV per atom on average, and a compound carries its elements' errors in proportion.", "The formation energy is relative to fcc Au, black P (measured enthalpies usually start from red P or else from white P, which lies higher) and F₂ molecules.", "Our list of phases has no other structure of this formula, so none was compared.", "In our tests on compounds of Rh, Ir, Pd, Pt or Au with oxygen or a halogen, the gap in r²SCAN was typically 30 to 50% narrower than HSE06's, which may itself be too wide.", "With spin–orbit coupling a gap in r²SCAN is usually too narrow, so it needn't be nearer the real one than the gap without."], "caution": "Some of these results are doubtful; see the notes after them.", "values": {"formation_energy_eV_per_atom": -2.131, "energy_above_hull_meV_per_atom": 159, "cohesive_energy_eV_per_atom": 3.64, "band_gap_eV": 1.88, "gap_is_direct": true, "least_direct_gap_eV": 1.88, "density_g_per_cm3": 4.02, "volume_Å3_per_atom": 17.63, "magnetic_order": "none", "formation_energy_with_spin_orbit_eV_per_atom": -2.11, "band_gap_with_spin_orbit_eV": 1.46, "least_direct_gap_with_spin_orbit_eV": 1.47, "dimensions_of_bonding": 3, "is_polar": false, "nearest_neighbours_Å": {"P–F": 1.62, "Au–F": 2.51}, "neighbours": {"Au": "6 F at 2.51 Å [AuF₆ octahedron]", "P": "6 F at 1.62 Å", "F": "1 P at 1.62 Å and 1 Au at 2.51 Å (P–F–Au 180°)"}, "lowest_mixture_of_other_formulas": [{"formula": "PF5", "space_group": "P6_3/mmc", "share_of_atoms": 0.75, "formation_energy_eV_per_atom": -2.794, "structure_is_from": "the Materials Project"}, {"formula": "Au3F8", "space_group": "P2_1/c", "share_of_atoms": 0.172, "formation_energy_eV_per_atom": -1.132, "structure_is_from": "the Materials Project"}, {"formula": "Au", "share_of_atoms": 0.078}], "energy_above_that_mixture_meV_per_atom": 159}, "structure": {"cell": {"a": 8.264}, "sites": [["Au", "4a", 0, 0, 0], ["P", "4b", 0.5, 0.5, 0.5], ["F", "24e", 0.3042, 0, 0]], "relaxed_in": "r²SCAN", "before_relaxation": {"source": "a calculated one from the Alexandria database", "space_group": "Fm-3m", "cell": {"a": 8.363}, "sites": [["Au", "4a", 0, 0, 0], ["P", "4b", 0.5, 0.5, 0.5], ["F", "24e", 0.3039, 0, 0]]}}, "notes_on_the_results": {"notes": ["In a separate calculation of its elastic constants at 0 K, a strain lowered the structure's energy, so it came out mechanically unstable. These values are for it undistorted.", "Through its 6 F, Au shares corners with 6 P. Through its 6 F, P shares corners with 6 Au.", "The relaxed crystal is itself among the listed phases, one built by analogy with a form of AgPF₆.", "No moments survive from a start with parallel spins.", "The band gap is direct, at Γ. The valence bands are as high at X, to within 0.01 eV."]}, "run_times": {"relaxation_and_ground_state": ["The learned potential PET-MAD, first guess at the structure, which DFT may not use (8 atoms): 8 s on 4 vCPUs (AMD EPYC).", "Our DFT code, r²SCAN single point, 2 runs (8 atoms, 4×4×4 k-mesh): 5 s and 7 s (spin-polarised) on 4 vCPUs (Intel Xeon).", "Our DFT code, r²SCAN relaxation, 2 runs (8 atoms): 8 s (4×4×4 k-mesh, 5 steps) and 9 s (7×7×7 k-mesh, 2 steps) on 4 vCPUs (Intel Xeon).", "Our DFT code, r²SCAN single point with band energies, 2 runs (8 atoms, 4×4×4 k-mesh): 6 s (bands at 11 k-points) and 8 s (bands at 33 k-points) on 4 vCPUs (Intel Xeon).", "Our DFT code, r²SCAN+SOC single point with band energies (8 atoms, 4×4×4 k-mesh, bands at 7 k-points): 10 s on 4 vCPUs (Intel Xeon).", "Our DFT code, r²SCAN+SOC single point with band energies (8 atoms, 4×4×4 k-mesh, with a search for the band edges over many further k-points): 6 s on 16 vCPUs (Intel Xeon).", "Together these used 5.7 vCPU-minutes."]}}